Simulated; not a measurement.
{"formula": "Mg2ZnO3", "space_group": "Cmc2_1", "property": "point defect", "of": {"defect": "interstitial H"}, "method": {"name": "DD-RSH-CAM supercell at one k-point, with the atoms held where r²SCAN left them after a search in PBEsol, and corrected for its size", "program": "VASP 6.6.1, with our DFT code for the band gap and the permittivities, and pydefect 0.10.1 for the correction", "known_error": "Hydrogen's levels were 0.13 eV from measured ones on average in eight semiconductors, though in wide gaps it came out deep where a shallow state is also seen."}, "notes": ["Charges from +1 to −1 were calculated, in a supercell of 72 atoms whose images lie 9.8 Å apart. There, at one mean-value k-point, away from Γ, VASP relaxed twelve defect structures with PBEsol, and then, with r²SCAN, the best at each charge that the defect held. A relaxation stops, often at its first step in the second functional, once it is predicted to gain under 4 meV more in the first or 8 meV in the second, and that gain is counted. One that runs out of steps may have up to 50 meV left. The size correction (after Kumagai and Oba) uses a static permittivity of 6.1 to 7.3 by axis.", "Only its likeliest places were calculated, so a lower one may have been missed. Only the nearest neighbours are listed, so longer bonds may be left out.", "In our tests on nine oxides of Zn, Cd or main-group metals, DD-RSH-CAM's gap was always wider than the measured one, by 0.7 eV on average. So this gap may be too wide, and levels may lie nearer one edge or both than is given.", "The remaining notes are on the crystal's structure and ground state.", "The gap in r²SCAN is typically 20 to 30% too narrow, by our tests."], "caution": "The crystal's structure or ground state is in some doubt; see the notes after the results.", "values": {"host_band_gap_eV": 6.29, "stable_charges": [1, -1], "transition_levels": [{"charges": "+1/-1", "above_valence_band_eV": 5.39, "below_conduction_band_eV": 0.9}]}, "structure": {"cell": {"a": 9.781, "b": 5.645, "c": 5.131}, "sites": [["Mg", "8b", 0.1663, 0.168, 0], ["Zn", "4a", 0, 0.3324, 0.4979], ["O", "4a", 0, 0.3329, 0.8865], ["O", "8b", 0.1677, 0.1648, 0.3856]], "relaxed_in": "r²SCAN", "starting_structure": "a calculated one from the Alexandria database"}, "ground_state": {"method": "r²SCAN", "program": "our DFT code", "energy_above_hull_meV_per_atom": 72, "magnetic_order": "none"}, "notes_on_the_results": {"notes": ["VASP then ran DD-RSH-CAM on three of the defect's structures and on the perfect cell, with the atoms held. Those are the states that were stable in r²SCAN or might become so, and the hybrid hasn't tested any other charge. The valence-band top is the perfect cell's highest level, moved by r²SCAN's step from its k-point to the true top, and the gap of 6.3 eV is DD-RSH-CAM's by our DFT code. DD-RSH-CAM's share of exact exchange falls from 100% at short range to 32% at long range, which is the inverse of the crystal's electronic permittivity, and is half way between at 0.3 Å.", "As the Fermi level rises through the gap, the defect's charge goes from +1 to −1. (+1/−1) lies 5.39 eV above the valence-band top and 0.90 eV below the conduction-band bottom. It takes more than one electron at once (negative U), and there the charge 0 lies 0.79 eV higher by a hydrogen-like estimate.", "Counting from the valence-band top, the study from r²SCAN's energies, in HSE06's gap of 4.3 eV, has (+1/−1) at 3.80 eV. That puts (+1/−1) 0.50 eV below HSE06's conduction-band bottom.", "At a charge of +1, it has 1 O at 0.97 Å. At a charge of −1, it has 1 Zn at 1.76 Å and 2 Mg at 1.94 Å.", "The remaining notes are on the crystal's structure and ground state.", "Another structure of this formula, one from the Materials Project in space group P-3m1, lies 38 meV per atom below the crystal."]}, "run_times": {"this_property": ["Our DFT code, r²SCAN DFPT permittivity and Born charges with their ground state (12 atoms, 72 k-points, further k-points of its own for the field's response): 10 s on 16 vCPUs (AMD EPYC).", "Our DFT code, RPA@r²SCAN dielectric matrix at one q-point with its ground state (12 atoms, 4 k-points, 1,272 empty bands, 150 eV screening cutoff): 18 s on 16 vCPUs (AMD EPYC).", "Our DFT code, DD-RSH-CAM single point (12 atoms, 36 k-points): 23 s on 16 vCPUs (AMD EPYC).", "Our DFT code, r²SCAN single point (12 atoms, 72 k-points): 8 s on 4 vCPUs (AMD EPYC).", "Our DFT code, HSE06 single point (12 atoms, 36 k-points): 18 s on 16 vCPUs (AMD EPYC).", "Our DFT code, r²SCAN single point with band energies (12 atoms, 150 k-points, bands at 4 k-points): 12 s on 4 vCPUs (AMD EPYC).", "Our DFT code, r²SCAN DFPT Γ-point phonons, permittivity and Born charges with their ground state (12 atoms, 72 k-points, further k-points of its own for the field's response): 24 s on 16 vCPUs (AMD EPYC).", "pydefect, finite-size charge corrections, 14 runs: 2 to 3 s each on 4 vCPUs (AMD EPYC), summing to 29 s.", "Its runs, timed or not, include those on the perfect crystal, and the semilocal search for the defect's structures."]}}